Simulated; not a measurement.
{"formula": "YF3", "space_group": "Pnma", "property": "the cohesive energy", "method": {"name": "diffusion Monte Carlo on cohesion, starting from the crystal as relaxed in r²SCAN", "program": "QMCPACK 4.4.0; Quantum ESPRESSO 7.5", "as_run": ["QMCPACK calculated the energy by diffusion Monte Carlo, with the nodes of LDA's orbitals, for the structure that r²SCAN relaxed, and moved no atom."], "by_quantity": ["cohesive energy: diffusion Monte Carlo"], "in_general": "Fixed-node diffusion Monte Carlo on LDA's orbitals with ccECP pseudopotentials, extrapolated from two supercells and two time steps, without vibrations or spin–orbit coupling. In our tests this set-up missed twelve simple crystals' measurements without zero-point energy (Goldzak et al., 2022) by 0.05 eV per atom on average and 0.12 at most. r²SCAN's average was 0.06. This set-up missed some compounds of Ti or later groups' metals by up to 0.8. Quantum ESPRESSO gives the crystal's orbitals and size corrections, and QMCPACK its energy. The free atoms are QMCPACK's on PySCF's orbitals, or PySCF's alone for H, Li, Be, Na and Mg. Our own scripts extrapolate the energies.", "caveats": ["The error is that of the walks' statistics and of the extrapolation from two supercells to an endless crystal, with an allowance for the fixed nodes and the pseudopotentials. That allowance, 0.06 eV per atom, mostly cancels between two forms of one formula. But a run scatters by about 0.02, or about its statistical error where that is larger, and such scatter doesn't cancel."]}, "notes": ["QMCPACK calculated the energy by diffusion Monte Carlo, with the nodes of LDA's orbitals, for the structure that r²SCAN relaxed, and moved no atom.", "The error is that of the walks' statistics and of the extrapolation from two supercells to an endless crystal, with an allowance for the fixed nodes and the pseudopotentials. That allowance, 0.06 eV per atom, mostly cancels between two forms of one formula. But a run scatters by about 0.02, or about its statistical error where that is larger, and such scatter doesn't cancel. The statistical error is a chosen aim, which longer walks would lower."], "caution": "Some of these results are doubtful; see the notes after them.", "values": {"cohesive_energy_by_diffusion_Monte_Carlo_in_eV_per_atom": 6.3, "correction_by_diffusion_Monte_Carlo_to_the_cohesive_energy_in_eV_per_atom": 0.12}, "structure": {"cell": {"a": 6.378, "b": 6.862, "c": 4.375}, "sites": [["Y", "4c", 0.1311, 0.25, 0.0621], ["F", "4c", 0.4775, 0.25, 0.912], ["F", "8d", 0.1653, 0.5632, 0.8798]], "relaxed_in": "r²SCAN", "starting_structure": "a measured one from the Crystallography Open Database"}, "notes_on_the_results": {"notes": ["Cohesive energy by diffusion Monte Carlo: 6.30 ± 0.10 eV per atom, from free atoms with the same pseudopotentials, without zero-point motion.", "r²SCAN itself gives 6.18 eV per atom, so the correction by diffusion Monte Carlo is 0.12 ± 0.10.", "The walks were in supercells of 16 and 48 atoms at a time step of 0.025 Ha⁻¹, and in the smaller at 0.05 too. Their cohesive energies were first corrected in LDA, by −0.033 and +0.001 eV per atom for their k-points, and by −0.502 and −0.167 for their size, after Kwee, Zhang and Krakauer (2008). The extrapolation to an endless crystal then changes the larger's by +0.071, and that to no time step by −0.085. The walks' statistics alone give an error of 0.032. In our tests, repeated runs of single compounds of Sc, Y and La differed by up to about 0.2 eV per atom, so the cohesive energy of YF₃ may be less sure than its error suggests."], "on_the_method": {"caveats": ["In our tests, repeated runs of single compounds of Sc, Y and La differed by up to about 0.2 eV per atom, so the cohesive energy of YF₃ may be less sure than its error suggests."], "uncertainty_of_the_calculation": {"cohesive energy": "0.1 eV per atom"}}}, "run_times": {"this_calculation": ["Quantum ESPRESSO, LDA ground states without and with the KZK finite-size correction (16 atoms, 96 k-points, 480 Ry cutoff): 9.6 min on 32 vCPUs (AMD EPYC)."]}}